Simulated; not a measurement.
{"material": "amorphous Nb₁₉Ti₁₂Ta₆Te₆₃ oxide", "nominal_atomic_percent": {"Nb": 6.08, "O": 68.0, "Ta": 1.92, "Te": 20.16, "Ti": 3.84}, "how_its_cells_were_made": "The learned potential PET-MAD-S 1.6 cooled 6 melts of about 100 atoms (starting temperature 2800 to 3000 K) at 62 to 65 K/ps, with its pressure corrected to DFT's, to 45% of their starting temperature, and then to 300 K in a few ps. VASP, in r²SCAN+rVV10 without spin, then relaxed each glass's atoms and volume at 0 K. Springs kept the hot anions from pairing. So fast a quench leaves more disorder than a real glass has, and the composition may really crystallise or unmix.", "cell": "Number 4 of 6. One cell's values scatter about the glass's.", "atoms_in_the_cell": {"Nb": 6, "O": 66, "Ta": 2, "Te": 20, "Ti": 3}, "structure": {"method": "A learned potential's quench, last relaxed in r²SCAN+rVV10 by our DFT code.", "cubic_cell_side_angstrom": 11.407, "positions_angstrom": {"Nb": [[5.57, 8.8, 5.71], [3.3, 3.36, 1.56], [5.35, 9.42, 9.2], [10.31, 8.19, 4.74], [3.46, 6.81, 0.44], [7.3, 3.56, 5.13]], "O": [[4.98, 8.99, 3.79], [11.07, 8.28, 10.07], [4.96, 4.9, 8.16], [10.28, 2.42, 1.58], [7.92, 6.41, 1.47], [3.64, 8.15, 6.11], [10.39, 5.04, 8.19], [5.78, 2.47, 9.31], [1.37, 9.13, 8.19], [5.3, 3.75, 5.12], [9.52, 9.63, 3.53], [3.28, 5.54, 10.34], [3.19, 2.63, 8.55], [4.38, 1.2, 4.11], [5.36, 6.81, 0.53], [3.89, 10.3, 8.5], [1.69, 0.37, 8.58], [5.72, 0.84, 0.22], [5.17, 3.11, 1.79], [10.2, 4.1, 11.02], [8.32, 3.14, 8.85], [2.82, 1.47, 1.98], [7.16, 8.36, 10.6], [7.32, 9.64, 5.08], [3.51, 5.28, 1.53], [4.83, 7.48, 9.32], [2.89, 1.0, 6.37], [2.43, 8.0, 10.41], [9.16, 6.6, 10.31], [0.77, 8.62, 5.11], [10.64, 6.64, 5.97], [3.01, 3.7, 3.56], [6.93, 1.78, 5.31], [7.11, 4.98, 3.62], [8.72, 7.04, 4.29], [3.6, 2.86, 11.12], [0.78, 2.83, 9.74], [1.38, 3.59, 1.0], [10.6, 1.55, 7.94], [7.66, 3.17, 0.96], [11.03, 7.52, 3.03], [0.47, 11.26, 6.35], [3.16, 5.35, 5.85], [9.34, 0.33, 5.17], [8.0, 0.46, 0.89], [6.55, 9.69, 1.76], [3.59, 8.49, 1.58], [9.03, 9.93, 11.08], [8.36, 0.58, 7.58], [0.45, 0.29, 2.95], [2.27, 6.81, 3.92], [6.84, 10.66, 9.48], [9.79, 9.32, 6.25], [2.81, 10.49, 3.47], [1.59, 6.92, 1.24], [7.15, 4.31, 6.91], [5.07, 9.83, 11.04], [6.88, 5.25, 10.02], [10.19, 10.41, 8.71], [0.49, 9.6, 1.02], [9.25, 4.3, 5.56], [6.16, 8.81, 7.49], [8.44, 2.77, 3.54], [6.2, 7.1, 5.24], [5.03, 10.76, 5.97], [0.3, 0.82, 0.11]], "Ta": [[7.03, 10.43, 0.03], [10.07, 11.11, 6.84]], "Te": [[4.84, 1.22, 5.93], [3.71, 6.16, 8.61], [7.13, 6.84, 3.28], [2.25, 10.59, 7.06], [9.18, 5.71, 6.78], [9.09, 3.78, 2.1], [9.03, 1.46, 9.09], [2.28, 0.86, 3.68], [8.16, 10.87, 3.98], [4.55, 9.97, 2.28], [1.33, 2.21, 8.06], [2.05, 7.14, 5.78], [6.56, 1.72, 1.7], [1.26, 9.4, 10.08], [9.27, 8.89, 9.53], [4.15, 5.02, 4.28], [10.87, 11.16, 1.45], [4.21, 1.63, 9.87], [1.35, 8.19, 2.58], [10.71, 5.61, 10.04]], "Ti": [[7.06, 6.65, 11.25], [6.59, 4.06, 8.73], [0.15, 2.72, 0.13]]}}, "density": {"method": "The volume that VASP's r²SCAN+rVV10 gave after the learned potential's quench.", "known_error": "It was 4% from the measured density (root mean square) in 45 oxide glasses and dense films.", "g_per_cm3": 5.22}, "thermal_conductivity": {"method": "Calculated by the harmonic theory of Allen and Feldman, in r²SCAN+rVV10 without spin, by our plane-wave PAW DFT code. That relaxed the cell's atoms again at its volume, to 0.003 eV/Å, and found its force constants by perturbation theory, at 500 eV and Γ. They were interpolated to 4×4×4 wavevectors, with the long-ranged forces of the Born charges. A mode's diffusivity sums its couplings to the others by the heat flux, and we gave that sum's delta function a Gaussian's standard deviation of 1 meV, which is four spacings of the lower half of the modes. The modes have Bose–Einstein statistics, and the structure is frozen at every temperature. Anharmonicity, the long free paths of sound waves, any electrons' heat and a film's interfaces are left out.", "known_error": "It usually reads low, and it failed its check on films. For about 55 bulk oxide glasses at room temperature, it gave a median 0.8 of the measured value, and 0.65 to 1.1 for eight in ten. About a quarter of those were measured as diffusivities, which we multiplied by our own heat capacities. For 19 oxide and nitride films the median was 0.8 too, but that range was 0.5 to 1.6, and it predicted the changes between one laboratory's films no better than assuming none. In–Zn and In–Ga–Zn oxides read 0.45 to 0.75, and no oxide of Hf or Zr could be checked. Other temperatures are nearly unchecked, and the cold values can be much lower still, as Si₃N₄'s was at 100 K.", "cautions": ["Some of these results are doubtful; see the notes after them."], "at_300_k_w_per_m_k": 0.605, "along_x_y_and_z_at_300_k_w_per_m_k": [0.641, 0.567, 0.607], "by_temperature_w_per_m_k": {"100 K": 0.335, "150 K": 0.442, "200 K": 0.516, "250 K": 0.568, "300 K": 0.605, "400 K": 0.652, "500 K": 0.678, "600 K": 0.694}, "notes_on_the_results": {"cautions": ["In this cell, some interpolated modes away from Γ are imaginary, and are left out."]}}, "dielectric_response": {"method": "Perturbation theory in r²SCAN+rVV10 by our DFT code, on a shifted 2×2×2 mesh, with the ions' part from the harmonic modes at Γ. One soft mode can dominate that part in a cell.", "known_error": "These weren't themselves checked against measurements. In 356 oxide cells both constants were a median 2% above those of a method in VASP, whose static constant erred by about 25% against measured oxides. That one was 1.6 to 1.8 times too high for five of nine films with much La or Zr, and only 0.4 to 0.6 of the four highest measured constants, those of Nb₂O₅, SrTa₂O₆, LaLuO₃ and a bismuth borate.", "electronic_dielectric_constant": 4.63, "static_dielectric_constant": 25.3, "mean_born_charges_e": {"Nb": 6.99, "O": -2.39, "Ta": 5.99, "Te": 4.38, "Ti": 5.44}}, "run_times": ["r²SCAN+rVV10 relaxation, perturbation theory with a field and Allen–Feldman sums in our DFT code (97 atoms): 754 s on 16 vCPUs (AMD EPYC)."]}